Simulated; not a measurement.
{"formula": "CsAsP2O8", "space_group": "P-3", "property": "spin–orbit splittings at the band edges", "method": {"name": "r²SCAN with spin–orbit coupling", "program": "dft", "known_error": "In our tests on 11 semiconductors with no atom heavier than tellurium, r²SCAN's split-off energies were typically 5% under the measured ones (in Carrier and Wei, arXiv:cond-mat/0403409), while its gaps are usually too narrow, and its spin splittings have had only one test against measurement (Sakano et al., arXiv:1205.3005)."}, "notes": ["The bands, and so the gap, were made self-consistent with spin–orbit coupling, with no atom moved.", "The crystal has an inversion, which with time reversal keeps every level twofold, so no band's spins are split.", "The remaining notes are on the crystal's structure and ground state.", "The gap in r²SCAN is typically 20 to 30% too narrow, by our tests."], "structure": {"cell": {"a": 4.667, "c": 9.271}, "sites": [["Cs", "1a", 0, 0, 0], ["As", "1b", 0, 0, 0.5], ["P", "2d", "1/3", "2/3", 0.324], ["O", "2d", "1/3", "2/3", 0.1645], ["O", "6g", 0.0451, 0.3341, 0.3844]], "relaxed_in": "r²SCAN", "starting_structure": "a calculated one from the Open Quantum Materials Database"}, "values": {"r²SCAN_gap_without_the_coupling_eV": 4.22, "r²SCAN_gap_with_the_coupling_eV": 4.21, "valence_top_at": "A", "conduction_bottom_at": "Γ", "valence_spin_splitting_meV": 0, "valence_spin_splitting_coefficient_α_eV_Å": 0, "conduction_spin_splitting_meV": 0, "conduction_spin_splitting_coefficient_α_eV_Å": 0}, "ground_state": {"method": "r²SCAN", "program": "dft", "energy_above_hull_meV_per_atom": 0, "magnetic_order": "none"}, "notes_on_the_results": {"notes": ["Without the coupling, neither edge is a threefold level that lies clear of the other bands, so no split-off energy is given."]}, "run_times": {"this_property": ["r²SCAN+SOC single point with band energies (12 atoms, 75 k-points, with a search for the band edges over many further k-points): 8 s on 16 vCPUs (AMD EPYC)."]}}